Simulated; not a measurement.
{"formula": "ScGa3N4", "space_group": "Cm", "property": "point defect", "of": {"defect": "N on Ga's site", "site": ["Ga", "2a", 0.4974, 0, 0.4916]}, "method": {"name": "r²SCAN supercell at one k-point, searched from several starting structures in PBEsol, corrected for its size, and set against HSE06's band edges, with the energies of the states that are stable or nearly so from a larger supercell of 144 atoms", "program": "VASP 6.6.1, with our DFT code for the band edges and the permittivity, and pydefect 0.10.1 for the correction", "known_error": "This sort of defect wasn't checked systematically, but donors' levels deeper than 0.1 eV were 0.4 eV from measured ones on average, and anion vacancies' 0.6 eV; formation energies were 0.5 eV off for Schottky and Frenkel pairs, nearly all in halides, and a like calculation of neutral oxygen vacancies was 0.8 eV off; those tests had no larger supercell."}, "notes": ["The remaining notes are on the crystal's structure and ground state.", "The gap in r²SCAN is typically 20 to 30% too narrow, by our tests."], "caution": "Some of these results are doubtful; see the notes after them.", "values": {"host_band_gap_eV": 3.39, "stable_charges": [2, 1, 0, -1], "further_charges_may_be_stable": true, "transition_levels": [{"charges": "+2/+1", "above_valence_band_eV": 1.33, "below_conduction_band_eV": 2.06}, {"charges": "+1/0", "above_valence_band_eV": 1.49, "below_conduction_band_eV": 1.9}, {"charges": "0/-1", "above_valence_band_eV": 2.4, "below_conduction_band_eV": 0.99}], "formation_energy_with_fermi_level_at_valence_band_top_eV": {"+2": 4.26, "+1": 5.59, "0": 7.07, "-1": 9.47, "-2": 12.95}, "formation_energy_with_fermi_level_in_mid_gap_eV": 7.07, "growth_for_these_energies": {"favours_the_defect": "most", "chemical_potentials_from_elements_at_0_K_eV": {"N": -1.03, "Ga": -0.28}, "in_equilibrium_with": ["the phases into which the crystal would decompose, in its place", "N₂ gas at 1000 K and 1 bar", "solid ScN from the Materials Project"]}, "opposite_growth": {"chemical_potentials_from_elements_at_0_K_eV": {"N": -1.31, "Ga": 0.0}, "in_equilibrium_with": ["the phases into which the crystal would decompose, in its place", "elemental Ga", "solid ScN from the Materials Project"], "adds_to_formation_energy_eV": 0.55}, "unpaired_electrons": {"+2": 0, "+1": 1, "0": 0, "-1": 1}, "capture_of_a_carrier": {"charge_before": 1, "captures": "electron", "zero_phonon_line_eV": 1.9, "relaxation_energy_eV": 1.46, "mean_phonon_energy_meV": 30, "huang_rhys_factor": 47.9, "classical_barrier_to_nonradiative_capture_eV": 0.03, "emission_peak_if_radiative_eV": null, "emission_width_at_300_K_eV": null}}, "structure": {"cell": {"a": 11.922, "b": 3.263, "c": 5.664, "beta": 118.33}, "sites": [["Sc", "2a", 0, 0, 0], ["Ga", "2a", 0.2433, 0, 0.9038], ["Ga", "2a", 0.4974, 0, 0.4916], ["Ga", "2a", 0.7493, 0, 0.4161], ["N", "2a", 0.057, 0, 0.7067], ["N", "2a", 0.3067, 0, 0.3015], ["N", "2a", 0.5645, 0, 0.242], ["N", "2a", 0.8014, 0, 0.8011]], "relaxed_in": "r²SCAN", "starting_structure": "an ordered model of a disordered alloy, made by putting other elements into a structure from the Materials Project or the Crystallography Open Database and relaxing it with the learned potential PET-OMat"}, "ground_state": {"method": "r²SCAN", "program": "our DFT code", "energy_above_hull_meV_per_atom": 135, "magnetic_order": "none"}, "notes_on_the_results": {"notes": ["Charges from +2 to −2 were calculated, in a supercell of 72 atoms whose images lie 9.8 Å apart. There, at one mean-value k-point, away from Γ, VASP relaxed 81 defect structures with PBEsol, and then, with r²SCAN, the best at each charge that the defect held. A relaxation stops, often at its first step in the second functional, once it is predicted to gain under 4 meV more in the first or 8 meV in the second, and that gain is counted. One that runs out of steps may have up to 50 meV left. The size correction (after Kumagai and Oba) uses a static permittivity of 10.5 to 11.8 by axis. Each of three sites of Ga had its own search through the charges. The numbers here are for the site Ga2, on which the defect costs least in r²SCAN, to within 0.05 eV, at a charge of 0.", "Aligned by the mean electrostatic potential, HSE06's valence-band top lies 0.54 eV below r²SCAN's, and its conduction-band bottom 0.28 eV above r²SCAN's, whose gap is 2.57 eV with the supercell's settings. Unless it is said below, a deep level stays put while those edges move, so its depth changes by that edge's shift.", "With r²SCAN, VASP also relaxed the states that are stable or nearly so in a larger supercell, of 144 atoms whose images lie 12.4 Å apart, and corrected them likewise. That changed their energies by +0.24 eV at +2, +0.15 eV at +1, +0.33 eV at 0, +0.22 eV at −1 and +0.11 eV at −2. The results include those changes, while the structures, the relaxation that follows a capture and any other state's energy are the first cell's. Counting from the valence-band top, the first cell alone gave (+2/0) at 1.36 eV; (0/−1) at 2.51 eV. A still larger cell might move (0/−1) and the formation energy by up to as much again, either way.", "At a charge of +2, it has 3 N at 1.32 to 1.37 Å, where Ga had 4 N at 1.93 to 2.00 Å, and lies 0.6 Å off the site. At a charge of +1, with one unpaired electron and 49% of the atoms' spin on one N, it has 3 N at 1.36 to 1.41 Å, where Ga had 4 N at 1.93 to 2.00 Å, and lies 0.6 Å off the site. At a charge of 0, it has 2 N at 1.32 Å, where Ga had 4 N at 1.93 to 2.00 Å, and lies 1.2 Å off the site. At a charge of −1, with one unpaired electron and 52% of the atoms' spin on one N, it has 2 N at 1.37 to 1.41 Å, where Ga had 4 N at 1.93 to 2.00 Å, and lies 1.1 Å off the site.", "These energies put the crystal 135 meV per atom above its competing phases of other formulas, so it is taken as level with them, which narrows the chemical potentials' range or fixes them.", "At a charge of +1 the defect can capture an electron from the conduction-band bottom, which frees 1.90 eV. The atoms then move, by 6.2 amu^½ Å in mass-weighted distance, and give 1.46 eV to phonons, so the emission peaks at 0.45 eV. Of that relaxation, 0.16 eV is the correction for the cell's size, mostly for the ions' polarisation beyond it. The motion and its forces are only those within the cell. By the forces that set off that motion, the phonons' mean energy is 30 meV, and so the Huang–Rhys factor is 48. That makes the band 0.49 eV wide at half its height in the cold, and 0.68 eV at 300 K. The two states' parabolas cross 0.03 eV up, which is the classical barrier to capture without light. Any error in HSE06's gap passes into these energies. Stiff modes rule the phonons' mean energy, so the Huang–Rhys factor is a lower bound. By these energies so much of what the capture frees goes to phonons that it would hardly give light, so its peak and width are only for information. In our tests in GaN, this method's emission peaks were 0.15 to 0.9 eV too low.", "The levels on the other sites are only for information, and are from r²SCAN's energies in the first supercell, counted from HSE06's valence-band top. On Ga1 it costs 0.89 eV more in mid-gap, and has (+2/+1) at 1.45 eV; (+1/0) at 1.65 eV; (0/−1) at 2.38 eV. On Ga3 it costs 0.66 eV more in mid-gap, and has (+2/+1) at 0.78 eV; (+1/0) at 1.64 eV; (0/−1) at 2.63 eV; (−1/−2) at 3.10 eV; (−2/−3) at 3.14 eV.", "A separate search, for the crystal's doping limits, found this defect lower in the first supercell, with a formation energy at the valence-band top of 3.68 eV at a charge of +3, though perhaps on another site. So a stable charge or a level may be missing or wrong here.", "N₂ is taken as no richer than at 1000 K and 1 bar, and all else is at 0 K. No growth is in equilibrium with so unstable a crystal. Its own atoms' chemical potentials are on average 0.14 eV higher than those that are used, and one element's may be several times that, which would shift the formation energies, but not the levels.", "The charge +1 is stable by only 0.08 eV, which is within this method's error, so it may not be stable at all. Only the nearest neighbours are listed, so longer bonds may be left out. An element's sites are numbered in the order in which the structure lists them. HSE06 often makes so wide a gap too narrow, by a few tenths of an eV or, in the widest, by over 2 eV, so levels may lie further from one edge or both than is given, and one just inside the true gap may be missed. The edges' error also passes into the formation energies of charged states, and of those with a shallow or localised carrier."]}, "run_times": {"this_property": ["Our DFT code, r²SCAN single point (8 atoms, 96 k-points): 5 s on 4 vCPUs (Intel Xeon 6975P-C).", "Our DFT code, HSE06 single point with band energies (8 atoms, 108 k-points, bands at 4 k-points): 42 s on 16 vCPUs (AMD EPYC).", "Our DFT code, r²SCAN single point with band energies (8 atoms, 225 k-points, bands at 4 k-points): 8 s on 4 vCPUs (AMD EPYC 9R45).", "Our DFT code, r²SCAN DFPT Γ-point phonons, permittivity and Born charges with their ground state (8 atoms, 160 k-points, further k-points of its own for the field's response): 17 s on 16 vCPUs (AMD EPYC).", "pydefect, finite-size charge corrections, 78 runs: 2 to 3 s each on 4 vCPUs, summing to 3.1 min.", "Its runs, timed or not, include those on the perfect crystal, and any on an element, but not those behind its hull of competing phases."]}}